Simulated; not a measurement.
{"formula": "SrAg2GeSe4", "space_group": "I222", "property": "Seebeck coefficient against doping and temperature", "of": {"carriers": "electrons"}, "method": {"name": "Boltzmann equation at a constant relaxation time, on r²SCAN's bands with spin–orbit coupling and without rVV10", "program": "The DFT code and BoltzTraP2 26.3.1", "known_error": "In our tests on 18 doped crystals with gaps under 1 eV in r²SCAN, it missed 76 measured coefficients by 24 μV/K in the median, and nine in ten by under 100."}, "notes": ["BoltzTraP2 interpolated the bands from 160 k-points that symmetry leaves distinct, and misses further points near the edges by about 1 meV.", "Each mass is that of one parabolic band with as many electrons and the same conductivity or Seebeck coefficient. Those are of the electrons alone, and count the undoped crystal's own among them.", "The values without an axis are for grains of all orientations side by side.", "While one sign of carrier conducts, the coefficient depends on how the relaxation time changes with energy, and not on its length. The second set of values has scattering in proportion to the density of states, which in doped crystals missed measurements by more, nearly always falling short, and sometimes had the wrong sign.", "Doping only moves the Fermi level in the static crystal's bands, which is crude at 10²¹ per cm³. Phonon drag and polarons are left out, and whether the crystal can be so doped or so heated isn't calculated.", "The remaining notes are on the crystal's structure and ground state.", "r²SCAN+rVV10 puts Cu's and Ag's filled d levels too high, so such a compound's gap is typically 0.6 to 1.1 eV too narrow, and can close."], "caution": "Some of these results are doubtful; see the notes after them.", "structure": {"cell": {"a": 7.098, "b": 7.181, "c": 7.883}, "sites": [["Ag", "4i", 0, 0, 0.3111], ["Sr", "2b", 0.5, 0, 0], ["Ge", "2d", 0, 0.5, 0], ["Se", "8k", 0.1927, 0.3061, 0.1685]], "relaxed_in": "r²SCAN+rVV10", "starting_structure": "a calculated one, made by putting other elements into a structure from the Materials Project or the Crystallography Open Database and relaxing it with the learned potential PET-OMat"}, "values": {"net_doping_per_cm3": [1e+18, 1e+19, 1e+20, 1e+21], "seebeck_coefficient_microvolt_per_K": {"300 K": [-415, -228, -79, -48], "600 K": [-113, -295, -144, -75], "900 K": [-25, -168, -200, -95]}, "seebeck_coefficient_with_scattering_by_density_of_states_microvolt_per_K": {"300 K": [-348, -171, -46, 45], "600 K": [8, -219, -88, 37], "900 K": [73, -41, -117, 18]}, "seebeck_coefficient_by_axis_microvolt_per_K": {"a": {"300 K": [-423, -235, -82, -55], "600 K": [-89, -299, -151, -82], "900 K": [-14, -163, -210, -101]}, "b": {"300 K": [-416, -230, -79, -39], "600 K": [-46, -286, -142, -67], "900 K": [37, -116, -192, -89]}, "c": {"300 K": [-406, -218, -75, -42], "600 K": [-236, -297, -138, -70], "900 K": [-139, -237, -193, -92]}}, "conductivity_over_relaxation_time_1e18_per_ohm_m_s": {"300 K": [0.068, 0.68, 6.8, 44], "600 K": [0.23, 0.7, 6.4, 41], "900 K": [0.98, 1.1, 5.7, 37]}, "conductivity_over_relaxation_time_by_axis_1e18_per_ohm_m_s": {"a": {"300 K": [0.074, 0.76, 8.1, 63], "600 K": [0.28, 0.82, 7.8, 58], "900 K": [1.2, 1.4, 7.2, 52]}, "b": {"300 K": [0.059, 0.6, 6.0, 34], "600 K": [0.23, 0.62, 5.6, 32], "900 K": [1.0, 1.1, 5.0, 30]}, "c": {"300 K": [0.071, 0.69, 6.2, 36], "600 K": [0.18, 0.66, 5.8, 34], "900 K": [0.68, 0.91, 5.1, 31]}}, "undoped_seebeck_coefficient_microvolt_per_K": {"300 K": 22, "600 K": -5, "900 K": -6}, "undoped_seebeck_coefficient_with_scattering_by_density_of_states_microvolt_per_K": {"300 K": 154, "600 K": 95, "900 K": 86}, "undoped_seebeck_coefficient_by_axis_microvolt_per_K": {"a": {"300 K": 86, "600 K": 21, "900 K": 5}, "b": {"300 K": 121, "600 K": 63, "900 K": 55}, "c": {"300 K": -218, "600 K": -151, "900 K": -122}}, "undoped_conductivity_over_relaxation_time_1e18_per_ohm_m_s": {"300 K": 0.0057, "600 K": 0.23, "900 K": 0.98}, "undoped_conductivity_over_relaxation_time_by_axis_1e18_per_ohm_m_s": {"a": {"300 K": 0.007, "600 K": 0.28, "900 K": 1.2}, "b": {"300 K": 0.0059, "600 K": 0.23, "900 K": 1.0}, "c": {"300 K": 0.0043, "600 K": 0.16, "900 K": 0.66}}, "undoped_carriers_of_each_sign_per_cm3": {"300 K": 3.9e+16, "600 K": 1.6e+18, "900 K": 7.5e+18}, "fermi_level_above_the_conduction_band_bottom_eV": {"300 K": [-0.05, 0.01, 0.14, 0.43], "600 K": [-0.13, -0.05, 0.12, 0.41], "900 K": [-0.15, -0.11, 0.07, 0.37]}, "conductivity_mass_in_electron_masses": {"300 K": [0.42, 0.41, 0.42, 0.64], "600 K": [0.42, 0.42, 0.44, 0.68], "900 K": [0.47, 0.47, 0.49, 0.75]}, "seebeck_mass_in_electron_masses": {"300 K": [0.55, 0.56, 0.59, 1.6], "600 K": [0.59, 0.59, 0.62, 1.3], "900 K": [0.67, 0.67, 0.71, 1.1]}, "highest_power_factor_over_relaxation_time_1e10_W_per_m_K2_s": {"300 K": 10, "600 K": 23, "900 K": 34}, "doping_at_that_power_factor_per_cm3": {"300 K": 1e+21, "600 K": 1e+21, "900 K": 9e+20}, "seebeck_coefficient_at_that_power_factor_microvolt_per_K": {"300 K": -48, "600 K": -75, "900 K": -101}, "with_a_coefficient_of_at_least_100_microvolt_per_K": {"highest_power_factor_over_relaxation_time_1e10_W_per_m_K2_s": {"300 K": 4.6, "600 K": 14}, "doping_at_that_power_factor_per_cm3": {"300 K": 4e+19, "600 K": 2e+20}, "seebeck_coefficient_at_that_power_factor_microvolt_per_K": {"300 K": -127, "600 K": -101}}, "gap_of_these_bands_eV": 0.27}, "ground_state": {"method": "r²SCAN+rVV10", "program": "dft", "energy_above_hull_meV_per_atom": 0, "magnetic_order": "none"}, "notes_on_the_results": {"notes": ["The undoped crystal's own electrons and holes change the coefficient by 10 μV/K or more up to 10¹⁹ per cm³ at 600 K and up to 10¹⁹ at 900 K, and the second set's often at heavier doping and lower temperature too. Those values hang on the gap, and on giving electrons and holes the same relaxation time. r²SCAN usually makes a gap too narrow. HSE06 gives these bands a gap of 0.73 eV.", "The bands have a gap of 0.27 eV, against a gap of 0.27 eV without spin–orbit coupling.", "Within 0.3 eV of their bottom, the conduction bands have minima at the zone-boundary point k = (0, 0, 1) (one valley) and at Γ (one valley, 0.03 eV higher). Here k is in the reciprocal axes of the conventional cell. Valleys with a barrier of under 15 meV between them count as one.", "The undoped values hang on the gap, and the coefficient above all on the assumption that electrons and holes have the same relaxation time. At 600 and 900 K the two sets disagree even in its sign, so the bands alone don't settle it. At 300 K they hold only for a perfect crystal, since a real one's defects can outnumber so few carriers.", "The highest power factor is sought among the dopings of 10¹⁷ to 10²¹ per cm³ that give the coefficient the carriers' own sign, and leave the Fermi level within 0.5 eV of the gap. At 300 and 600 K it is still rising at one of those limits. At 300 and 600 K its coefficient is under 100 μV/K in size, so the carriers' own conduction of heat would leave a poor thermoelectric."]}, "run_times": {"this_property": ["r²SCAN single point, 2 runs (8 atoms): 7 s (4×4×4 k-mesh) and 15 s (192 k-points) on 4 vCPUs (AMD EPYC).", "r²SCAN single point with band energies, 2 runs (8 atoms, 108 k-points): 13 s (bands at 4 k-points) and 31 s (bands at 102 k-points) on 4 vCPUs (AMD EPYC).", "r²SCAN+SOC single point with band energies, 4 runs (8 atoms, 108 k-points): from 16 s (bands at 25 k-points) to 28 s (bands at 50 k-points) on 16 vCPUs (AMD EPYC), summing to 88 s.", "BoltzTraP2, band interpolation and Boltzmann transport (8 atoms, 6 bands, 160 irreducible k-points): 7 s on 4 vCPUs (AMD EPYC).", "BoltzTraP2, band interpolation and search for valleys (8 atoms, 6 bands, 160 irreducible k-points): 6 s on 4 vCPUs (AMD EPYC).", "Together these used 29 vCPU-minutes."]}}